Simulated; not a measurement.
{"property": "XPS core-level shifts at a defect", "host": "β-Si₃N₄", "formula": "Si3N4", "space_group": "P6_3/m", "defect": "B on a site of Si next to O on a site of N", "symbol": "B_Si–O_N(0)", "charge": 0, "series": ["Core-level shifts of B in β-Si₃N₄", "Core-level shifts of O in β-Si₃N₄", "Core-level shifts of the host's atoms around a guest on a site of Si next to O on a site of N in β-Si₃N₄"], "method": "Every value is calculated by DFT, and not measured, in the plane-wave PAW program VASP 6.6.1. The cell has 168 sites, on a lattice from r²SCAN in our DFT code, with one mean-value k-point, a cutoff of 410 eV and the PAW files B_GW, N, O and Si_GW. The start is the lowest state of this charge in an earlier search of many sites, shapes and spins, in r²SCAN and HSE06. Its relaxation is in the meta-GGA r²SCAN, as a closed shell. That state's bonds, charges and core levels are used to choose at most three atoms, within 5.5 Å of the defect. On that structure, r²SCAN, the screened hybrid HSE06 and the GGA PBEsol give each one's binding energy as the difference of two total energies (ΔSCF), without and with a whole core hole. Its electron leaves the cell, the valence electrons relax, and the atoms and the other core electrons are held. The hole has no spin, and there is no spin–orbit coupling. Such an energy holds a constant of the PAW file, so only its shift is given, from a reference in the same supercell. Our own code aligns each cell with the perfect one by its far atoms' core levels, and takes out the potential of a charged defect's images, as Kumagai and Oba's point charges (Phys. Rev. B 89, 195205) in the crystal's calculated static permittivity. Bader charges are from critic2, with the smooth valence density summed in the whole density's basins, so they can differ from all-electron ones. The warm-ups start from neutral atoms' density, which in a charged cell draws a harmless warning from VASP's mixer (BRMIX).", "definitions": "A positive shift is to a higher binding energy. It's that between two peaks of one sample, with one Fermi level, in the limit of few defects. A defect that moves the Fermi level also moves all the peaks together, which isn't counted. A charged defect's own potential is counted, with no screening by free carriers or by a nearby defect of the other sign. The initial-state part is from the Kohn–Sham core level in the ground state, and the screening part is the rest, which is negative where the electrons screen the hole better than at the reference. The final state is the one that an SCF with a closed shell reached, and there are no satellites, widths or intensities. Few atoms lie beside a dilute defect, so a shift doesn't show that its peak could be seen. A small v is a vacancy.", "lab_check": "This method missed its lab check, whose mark was a mean miss of 25%. On 36 shifts of a host's atom with one or two known bonds changed, r²SCAN's mean miss was 0.63 eV, or 56% of the measured shifts' mean size (59% in HSE06 and 52% in PBEsol). Of the 34 that were measured at 0.3 eV or more, it gave 33 the right sign and 1 almost no shift, but it gave the smaller shift of Si–H in silicon the wrong sign. All are lines of O, C, Si, Ge or As, so no metal's line was checked, and none was measured at a lone defect in a bulk crystal. They are of the same bond at a surface, at an interface or in a film, where its strain, screening and charge differ. Our shift was too large in 13 of the 14 where our defect was charged (mostly O–H), and too small in 15 of the 22 where it was neutral. On 6 shifts between two forms of a guest, mostly in heavily doped or implanted samples, r²SCAN's mean miss was 2.55 eV (89%), with every sign right. Most of that miss is from two shifts in SiO₂ between forms of opposite charge, which it made about 2.5 times too large.", "known_error": "In our tests in r²SCAN, a cell about twice as large moved 35 shifts at 16 charged defects by a mean 0.02 eV (1.5% of their mean size) and at most 0.08, and 12 shifts at 6 neutral ones by a mean 0.04 eV (6%) and at most 0.15, at a deep defect in silicon. A cutoff of 600 eV with harder PAW files for the light elements moved 20 shifts by a mean 0.01 eV (0.7%). Like atoms' core levels in the perfect cells differ by up to 0.04 eV, and mostly by under 0.01, so a shift of under 0.1 eV means little. Searching 61 defects again, with three times the random moves, found a lower state at 7 of their 183 stable charges (4%).", "notes": ["In our test on one pair of gas molecules, the frozen core of this PAW file for B made the B 1s shift 7% larger than all-electron ΔSCF's in PySCF.", "In our tests on a few gas molecules, the frozen core of this PAW file for Si made Si 2p shifts about 10% larger than all-electron ΔSCF's in PySCF with bonds to F or Cl, and about 20% with bonds to O."], "lines": [{"line": "B 1s", "atom": "B1", "which": "the defect's own B", "neighbours_in_r²SCAN": "3 N at 1.47 to 1.51 Å", "Bader_charge_in_r²SCAN_e": 2.23, "against": "the line of B_Si(-1) in the same crystal", "shift_eV": {"r²SCAN": 0.6, "HSE06": 0.65, "PBEsol": 0.49}, "agreement_between_methods": "The three methods agree on the sign. They span 0.16 eV, or 28% of their mean size.", "parts_in_r²SCAN_eV": {"initial_state": 0.56, "screening": 0.04}, "alignment_and_images_included_in_r²SCAN_eV": 0.43, "reference_sites_in_r²SCAN": [{"neighbours": "4 N at 1.60 to 1.62 Å", "Bader_charge_e": 2.23}]}, {"line": "O 1s", "atom": "O2", "which": "the defect's own O", "neighbours_in_r²SCAN": "2 Si at 1.65 Å", "Bader_charge_in_r²SCAN_e": -1.64, "against": "the line of O_N(+1) in the same crystal", "shift_eV": {"r²SCAN": -2.38, "HSE06": -2.4, "PBEsol": -2.28}, "agreement_between_methods": "The three methods agree on the sign. They span 0.12 eV, or 5% of their mean size.", "parts_in_r²SCAN_eV": {"initial_state": -2.66, "screening": 0.28}, "alignment_and_images_included_in_r²SCAN_eV": -0.5, "reference_sites_in_r²SCAN": [{"neighbours": "3 Si at 1.80 Å", "Bader_charge_e": -1.69}]}, {"line": "Si 2p", "atom": "Si7", "which": "the Si whose bonds the defect changes most, or one of several such, which is on or near a site of its own, 1.6 Å from the nearest part of the defect", "neighbours_in_r²SCAN": "1 O at 1.65 Å and 3 N at 1.73 Å", "Bader_charge_in_r²SCAN_e": 3.12, "against": "the line of Si in the perfect crystal", "shift_eV": {"r²SCAN": 0.31, "HSE06": 0.3, "PBEsol": 0.28}, "agreement_between_methods": "The three methods agree on the sign. They span 0.03 eV, or 10% of their mean size.", "parts_in_r²SCAN_eV": {"initial_state": 0.19, "screening": 0.12}, "alignment_and_images_included_in_r²SCAN_eV": -0.07, "reference_sites_in_r²SCAN": [{"neighbours": "4 N at 1.73 to 1.74 Å", "Bader_charge_e": 3.08}]}], "structure_in_r²SCAN": {"shape": "One B lies 0.61 Å from a 4-fold site of Si, with 3 N at 1.47 to 1.51 Å. One O lies on a 3-fold site of N, with 2 Si at 1.65 Å. Those two atoms are 2.55 Å apart. The site of N that holds O is of kind 2 of 2, which has 3 Si at 1.73 Å in the perfect crystal.", "largest_force_eV_per_Å": 0.03, "triplet_above_the_closed_shell_at_this_structure_and_k_point_eV": 5.19, "nearest_and_most_shifted_atoms": {"columns": "atom, x, y and z (Å from the defect's middle), Bader charge (e), and initial-state shift (eV; B 1s, N 1s, O 1s and Si 2p) from its own site in the perfect crystal, or for one of the defect's own atoms from its reference", "rows": ["B1 -1.046 0.729 0.000 +2.23 +0.56", "O2 1.047 -0.728 0.000 -1.64 -2.66", "N3 -1.904 -0.467 0.000 -2.28 +0.20", "N4 -0.685 1.362 1.317 -2.27 +0.09", "N5 -0.684 1.362 -1.317 -2.27 +0.09", "Si6 0.707 -2.340 -0.002 +3.12 +0.18", "Si7 2.496 0.057 0.001 +3.12 +0.19", "N8 2.264 -3.082 -0.005 -2.32 -0.11", "N9 3.322 -0.370 -1.458 -2.31 -0.02", "N10 3.323 -0.369 1.459 -2.31 -0.02", "N11 -0.134 -2.793 1.438 -2.31 +0.04", "N12 -0.134 -2.792 -1.442 -2.31 +0.04", "N13 2.273 1.770 -0.001 -2.31 +0.04", "Si14 -0.734 3.104 1.425 +3.08 -0.07", "Si15 -0.734 3.104 -1.426 +3.08 -0.07", "Si16 -2.711 -1.055 -1.442 +3.08 -0.03", "N17 -1.559 3.625 0.000 -2.32 -0.16", "N18 -1.916 -0.590 2.897 -2.32 -0.09", "N19 -1.916 -0.589 -2.898 -2.32 -0.09"]}, "references": {"B_Si(-1)": "One B lies on a 4-fold site of Si, with 4 N at 1.60 to 1.62 Å.", "O_N(+1)": "One O lies on a 3-fold site of N, with 3 Si at 1.80 Å. The site of N that holds O is of kind 2 of 2, which has 3 Si at 1.73 Å in the perfect crystal."}, "primitive_cell_Å": ["0.0000 0.0000 -2.9061", "3.8027 -6.5865 0.0000", "-7.6055 0.0000 0.0000"], "supercell_matrix": [[0, 2, 1], [0, 1, -1], [-4, -1, 0]], "nearest_image_Å": 13.2}, "run_times": ["r²SCAN relaxation in VASP, with core levels and a triplet's single point, 3 runs (168 atoms): 433 to 621 s each on 16 vCPUs (AMD EPYC, Intel Xeon).", "r²SCAN relaxation of the perfect cell in VASP, with core levels and Bader charges (168 atoms): 447 s on 16 vCPUs (AMD EPYC).", "r²SCAN single point in VASP, and its Bader charges in critic2, 4 runs (168 atoms): 252 to 324 s each on 16 vCPUs (AMD EPYC).", "r²SCAN single points without a core hole and with each, in VASP, from a semilocal warm-up, 5 runs (168 atoms): 317 to 753 s each on 16 vCPUs (AMD EPYC, Intel Xeon).", "HSE06 single point without a core hole, in VASP, from a semilocal warm-up, 4 runs (168 atoms): 684 to 988 s each on 16 vCPUs (AMD EPYC, Intel Xeon).", "HSE06 single point with a core hole, in VASP, from a semilocal warm-up, 8 runs (168 atoms): 647 to 964 s each on 16 vCPUs (AMD EPYC, Intel Xeon).", "PBEsol single points without a core hole and with each, in VASP, from a semilocal warm-up, 5 runs (168 atoms): 148 to 389 s each on 16 vCPUs (AMD EPYC, Intel Xeon).", "PBEsol single point without a core hole, in VASP, from a semilocal warm-up (168 atoms): 168 s on 16 vCPUs (AMD EPYC)."]}